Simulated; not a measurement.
{"formula": "Nb3Ir", "space_group": "Pm-3n", "property": "phonon-limited electrical resistivity", "method": {"name": "Harmonic phonons and their coupling to the electrons by linear response in PBEsol, with spin–orbit coupling, and then the Boltzmann equation, whose result our own script scales to the converged plasma energy", "program": "dft", "known_error": "In our tests on 16 heavy metals it gave 0.6 to 1.3 times the measured resistivities, and typically 0.85 times."}, "notes": ["The mesh of phonons stands for a supercell 15 Å wide. The electrons' smearing of 0.4 eV, with which the phonons were calculated, can hide a weak charge-density wave. For the sums over the Fermi surface, the phonons and their coupling were interpolated onto a much denser mesh.", "The wire is a square one along an edge of the cubic cell, whose walls scatter every electron diffusely. Wires in other directions may differ: in our two tests on cubic metals, they gave up to 7% more in NiAl, and about twice as much in ReO₃.", "In our tests on 19 superconductors, which were without spin–orbit coupling, λ in PBEsol missed the value inferred from experiment by a factor of 1.4 on average.", "It's in PBEsol since we don't run r²SCAN's linear response with spin–orbit coupling."], "caution": "Some of these results are doubtful; see the notes after them.", "structure": {"cell": {"a": 5.149}, "sites": [["Nb", "6c", 0.25, 0, 0.5], ["Ir", "2a", 0, 0, 0]], "relaxed_in": "r²SCAN", "starting_structure": "a measured one from the Crystallography Open Database"}, "values": {"resistivity_300K_microohm_cm": 52, "resistivity_rise_300K_percent_per_K": 0.37, "resistivity_77K_microohm_cm": 7.4, "resistivity_of_8nm_wire_along_best_of_three_axes_300K_microohm_cm": 65, "current_weighted_mean_free_path_300K_nm": 3.1, "drude_lifetime_300K_fs": 6.6, "electronic_thermal_conductivity_by_wiedemann_franz_300K_W_per_m_K": 14, "plasma_energy_eV": 3.8, "root_mean_square_fermi_speed_1e6_m_per_s": 0.33, "states_of_both_spins_at_fermi_level_per_eV_per_atom": 0.85, "electron_phonon_coupling_lambda": 0.74, "transport_electron_phonon_coupling": 0.74, "phonon_energy_below_which_half_of_the_transport_coupling_lies_meV": 18, "phonon_energy_below_which_half_of_the_resistivity_at_77K_lies_meV": 17}, "ground_state": {"method": "r²SCAN", "program": "dft", "energy_above_hull_meV_per_atom": 0, "magnetic_order": "none"}, "notes_on_the_results": {"notes": ["A separate calculation in r²SCAN, without spin–orbit coupling, gave 30 μΩ cm at 300 K, so either value may be well off.", "The values aren't for the structure given, but for the one to which it relaxes again in PBEsol without spin–orbit coupling, where its volume is 2.2% smaller.", "The density of states is averaged over much less than 0.1 eV, and a mean over that range differs from it.", "In μΩ cm, the resistivity is 1207 times the transport coupling, λ_tr, over the square of the plasma energy in eV, times 0.95 for how fully 300 K excites the phonons, and times 0.88 for the rest: the current favours the states that scatter least, and the bands change within kT of the Fermi level. The rise with temperature and the value at 77 K are by Ziman's formula, which at 77 K lay 10 to 80% above the full Boltzmann equation in our tests.", "The mean free path isn't scaled to the converged plasma energy, and its convergence with the mesh for the Fermi surface wasn't checked. With an eighth of the points on the mesh for the Fermi surface, the resistivity comes out within 1%, and the wire's differs by under 1%. The full mesh's density of states is within 3% of the converged one. The phonons' own mesh wasn't refined. The phonons were calculated directly at none of the wavevectors that would double the primitive cell, so an instability there could be missed."]}, "run_times": {"this_property": ["PBEsol single point, 2 runs (8 atoms): 5 s (5×5×5 k-mesh) and 7 s (686 k-points) on 4 vCPUs (AMD EPYC).", "PBEsol relaxation (8 atoms, 7×7×7 k-mesh, 5 steps): 8 s on 4 vCPUs (AMD EPYC).", "PBEsol+SOC DFPT electron–phonon coupling with its ground state, Boltzmann resistivity and Eliashberg equations (8 atoms, 6×6×6 k-mesh, 3×3×3 q-mesh, 16×16×16 fine k- and q-mesh): 18 min on 60 vCPUs (Intel Xeon).", "Together these used 18 vCPU-hours."]}}